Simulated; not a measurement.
{"title": "SiH₄(g) + NH₂* → NH(SiH₃)* + H₂(g), at a surface In atom on otherwise H-covered InN(0001)", "sort": "exchange with a surface group", "process": "epitaxy on InN from the vapour, or its doping, pretreatment or contamination", "equation": "SiH₄(g) + NH₂* → NH(SiH₃)* + H₂(g)", "surface": "H-covered InN(0001): the face that ends in In. Three top atoms in four bear H, except at the reacting site. The site is two neighbouring top atoms (In and In), of which the first bears NH₂ and the second H. The step takes place at the first of those two atoms. In the equation, * marks a group on the surface.", "molecules": ["silane"], "series": [{"series": "exchange with a surface group, as the crystal changes (reaction: SiH₄(g) + NH₂* → NH(SiH₃)* + H₂(g); face: (0001); cover of the other sites: H; other atom's group: H)", "what_changes": "the crystal", "here": "InN, at a surface In atom, with one top atom in four uncovered"}, {"series": "exchange with a surface group, as the reaction changes (crystal: InN; face: (0001); cover of the other sites: H; other atom's group: H; at a surface In atom, with one top atom in four uncovered)", "what_changes": "the reaction", "here": "SiH₄(g) + NH₂* → NH(SiH₃)* + H₂(g)"}], "method": {"slab": "The slab has 8 atomic layers, and was built at the bulk's r²SCAN+rVV10 lattice constants. Its lowest two layers are held, as is the underside's ending of H on three dangling bonds in four and BF₃ on the fourth. The top's reconstruction and cover were chosen, and weren't tested against others. For this record DFT relaxed all but the 45 held atoms of the slab's 128 (In₄₈B₃N₄₉H₁₉F₉), in a periodic cell of 12.25 by 12.25 Å at 120° (1.30 nm²) that is 27.5 Å high.", "dft": "Plane-wave PAW DFT in our DFT code, with a cutoff of 570 eV (around which the plane waves fade out), a 2×2 mesh of k-points shifted from Γ by 0.5 and 0.5 of a step, Gaussian smearing of 0.02 eV and a dipole correction. Each gas is one molecule in a box, at the same cutoff. Structures were converged on r²SCAN+rVV10's own forces, to 0.03 eV/Å unless a doubt says otherwise, by our optimiser, in which a learned potential only chooses the next point. Each energy is then a single point with a search for lower electronic states, magnetic ones included. The values in HSE06-D3(BJ), rev-vdW-DF2, RPBE and ωB97M-V are such single points on r²SCAN+rVV10's structures, and not those methods' own minima or saddles. RPBE has no dispersion term, so can put a state that dispersion binds, as it does a large adsorbed molecule, far too high.", "search": "Paths were searched with the potential PET-MAD (PET-MAD-S 1.6, learned from r²SCAN without spin), with D3(BJ) added. From 4 choices of reacting atoms it relaxed 240 poses with the bonds half made, tried to climb from 48 of them to saddles, and drove the bonds from 78 other starts, and found 0 paths. The choices were of these sorts: the two bonds swap partners; the molecule's Si atom gives one of its own H atoms to the leaving group, and takes the surface's. A path, or another reaction altogether, may exist.", "zero_point_terms": "They are harmonic, from the vibrations of 10 atoms at and around the reacting bonds, with all the others held. Each is for r²SCAN+rVV10's own states, and needn't suit a method whose value is between others."}, "known_errors": ["This sort of step hasn't been checked against measurements. Where 17 of our saddles' energies from the gas were set against experiments, mostly for small molecules on silicon and metals, r²SCAN+rVV10 was off by 0.38 eV on average (70% of their mean size), and too low in 16. On the same structures the error was 0.30 eV (55%) in rev-vdW-DF2, 0.28 eV (51%) in RPBE.", "In 94 random steps of this kind, a second search with two to four times the tries found a path more than 0.1 eV lower, or one with no barrier, in 6, where barriers averaged 1.0 eV. Six slower ones hadn't ended, and neither search can find a mechanism that wasn't among its routes.", "On our structures, mostly of non-metals, VASP's single points repeated 133 of r²SCAN+rVV10's barriers to 0.008 eV on average (1% of their mean size), and 159 reaction energies to 0.012 eV (1%). A finer k-mesh moved such values by under 0.01 eV on average (under 1%), and by 0.17 eV at most.", "Energies are electronic ones, extrapolated to no smearing, with no zero-point, thermal or entropy terms and no spin–orbit coupling. They hold for this slab and coverage, and the slab's size wasn't varied for this case."], "doubts": ["Some of these results are doubtful; see the notes after them."], "reacting_bonds": {"where_the_product's_search_began": "the molecule's Si atom gives one of its own H atoms to the leaving group, and takes the surface's", "bonds_to_form": ["Si129–N126", "Si129–H128", "H131–H130"], "bonds_to_break": ["Si129–H130", "Si129–H131", "N126–H128"]}, "outcome": "No path for this step was found, so the barrier is unknown. One search ended thus: “The search with the potential found no path.” The product is the lowest that a separate search with the potential found, relaxed by DFT.", "values": [{"quantity": "barrier", "definition": "No path was found.", "eV": null}, {"quantity": "reaction energy", "definition": "The energy of the products apart less that of the reactants apart. It's negative where the step releases energy.", "eV": {"r²SCAN+rVV10": -0.29, "HSE06-D3(BJ)": -0.36, "rev-vdW-DF2": -0.23, "RPBE": 0.13, "ωB97M-V": -0.31}, "agreement": "The slab's 4 methods with dispersion agree on the sign, and span 0.13 eV, or 45% of r²SCAN+rVV10's value. RPBE, without dispersion, has the opposite sign to r²SCAN+rVV10.", "zero_point_term_to_add_eV": {"r²SCAN+rVV10": -0.19}}], "states": {"about": "All of these are r²SCAN+rVV10's, unless a key names another method. An atom's number is its place in the cell, and a bonded neighbour is any atom within about 1.3 times the sum of the covalent radii, which at a saddle can be a mere contact. Stiff vibrations are the harmonic ones above 1300 cm⁻¹, of the atoms around the reacting bonds alone. A slab's gap and edges are those of the whole thin slab at its k-points, surface states and underside included, so they aren't the material's own. Those points omit Γ, so they can overstate even the slab's gap, and serve only to compare states. Where a molecule has no bound empty level, its LUMO is a state of its box. The dipole is the whole cell's, and is positive where its positive end is on top.", "in_order": [{"state": "the surface before the step", "is": "a minimum", "lengths_Å": {"N126–H128": 1.02}, "stiff_vibrations_per_cm": [1537, 3422, 3519], "bonded_neighbours_Å": {"N126": "H128 1.02, H127 1.02, In6 2.28, In1 2.28", "H128": "N126 1.02"}, "bader_charges_e": {"N126": -1.27, "H128": 0.39}, "gap_eV": {"r²SCAN+rVV10": 1.36, "HSE06-D3(BJ)": 1.98}, "band_edges_from_the_vacuum_eV": {"r²SCAN+rVV10": {"highest_filled": -6.23, "lowest_empty": -4.87}, "HSE06-D3(BJ)": {"highest_filled": -6.67, "lowest_empty": -4.68}}, "dipole_e_Å": 1.06}, {"state": "the arriving gas", "is": "a molecule of SiH₄", "lengths_Å": {"H131–H130": 2.42, "Si129–H130": 1.48, "Si129–H131": 1.48}, "stiff_vibrations_per_cm": [2237, 2242, 2242, 2243], "bonded_neighbours_Å": {"Si129": "H132 1.48, H131 1.48, H130 1.48, H133 1.48", "H130": "Si129 1.48", "H131": "Si129 1.48"}, "bader_charges_e": {"Si129": 2.77, "H130": -0.69, "H131": -0.69}, "homo_lumo_gap_eV": {"r²SCAN+rVV10": 8.8, "HSE06-D3(BJ)": 9.0}}, {"state": "the surface after the step", "is": "a minimum", "lengths_Å": {"Si129–N126": 1.69, "Si129–H128": 1.48, "N126–H128": 2.69}, "stiff_vibrations_per_cm": [1756, 2238, 2256, 3509], "bonded_neighbours_Å": {"N126": "H127 1.02, Si129 1.69, In6 2.11", "H128": "Si129 1.48", "Si129": "H128 1.48, H133 1.48, H132 1.59, N126 1.69"}, "bader_charges_e": {"N126": -1.77, "H128": -0.68, "Si129": 2.89}, "gap_eV": {"r²SCAN+rVV10": 1.37, "HSE06-D3(BJ)": 1.99}, "band_edges_from_the_vacuum_eV": {"r²SCAN+rVV10": {"highest_filled": -6.36, "lowest_empty": -5.0}, "HSE06-D3(BJ)": {"highest_filled": -6.81, "lowest_empty": -4.82}}, "dipole_e_Å": 0.96, "other_bonds_since_the_reactants": "In10–H132 formed, and In1–N126 parted"}, {"state": "the leaving gas", "is": "a molecule of H₂", "lengths_Å": {"H131–H130": 0.74}, "stiff_vibrations_per_cm": [4431], "bonded_neighbours_Å": {"H130": "H131 0.74", "H131": "H130 0.74"}, "bader_charges_e": {"H130": 0.0, "H131": 0.0}, "homo_lumo_gap_eV": {"r²SCAN+rVV10": 10.91, "HSE06-D3(BJ)": 11.49}}]}, "structures": {"about": "Positions in Å of the reacting groups and the atoms that hold them, with the vacuum along +z. The slab is periodic in its plane, so two bonded atoms may be printed a cell apart. The minima and saddles are r²SCAN+rVV10's.", "the surface before the step": "In1 4.08 0.15 17.20; In6 4.06 3.36 17.20; In10 4.07 7.06 16.91; N126 3.91 1.76 18.82; H127 4.75 1.76 19.39; H128 3.12 1.76 19.46", "the surface after the step": "In1 4.08 -0.01 16.90; In6 4.07 3.58 17.27; In10 4.08 7.07 17.09; N126 3.81 4.01 19.32; H127 2.97 3.55 19.65; H128 5.40 5.71 20.68; Si129 4.06 5.48 20.10; H132 4.01 6.69 19.08; H133 2.99 5.85 21.06"}, "notes_on_the_results": {"doubts": ["As relaxed, the surface differs from the surface as it was built and described: it has gained 1 In–N bond."]}, "run_times": ["relaxations with the learned potential PET-MAD and D3(BJ) (128 atoms): 89 s on 8 vCPUs (Intel Xeon).", "search for the step's paths with the learned potential PET-MAD and D3(BJ), 2 runs (133 atoms): 7,238 to 23,215 s each on 16 vCPUs (AMD EPYC).", "search for the lowest product with the learned potential PET-MAD and D3(BJ) (133 atoms): 489 s on 16 vCPUs (AMD EPYC).", "r²SCAN+rVV10 relaxation in our DFT code, with the learned potential PET-MAD choosing the steps, 2 runs (128 to 131 atoms): 119 to 126 s each on 16 vCPUs (AMD EPYC, Intel Xeon 6975P-C).", "r²SCAN+rVV10 single point in our DFT code, with a search for lower electronic states, 2 runs (128 to 131 atoms): 228 to 300 s each on 16 vCPUs (AMD EPYC).", "r²SCAN+rVV10 relaxation of a molecule in our DFT code, with the learned potential PET-MAD choosing the steps, 2 runs (2 to 5 atoms): 15 to 28 s each on 8 vCPUs (AMD EPYC).", "r²SCAN+rVV10 single point of a molecule in our DFT code, with a search for lower electronic states, 2 runs (2 to 5 atoms): 20 to 64 s each on 8 vCPUs (AMD EPYC, Intel Xeon).", "rev-vdW-DF2 single point of a molecule in our DFT code, with a search for lower electronic states, 2 runs (2 to 5 atoms): 18 to 35 s each on 8 vCPUs (AMD EPYC, Intel Xeon).", "RPBE single point of a molecule in our DFT code, with a search for lower electronic states, 2 runs (2 to 5 atoms): 10 to 16 s each on 8 vCPUs (AMD EPYC, Intel Xeon).", "HSE06-D3(BJ) single point of a molecule in our DFT code, with a search for lower electronic states, 2 runs (2 to 5 atoms): 21 to 38 s each on 8 vCPUs (AMD EPYC, Intel Xeon).", "ωB97M-V single point of a molecule in our DFT code, with a search for lower electronic states, 2 runs (2 to 5 atoms): 58 to 122 s each on 8 vCPUs (AMD EPYC, Intel Xeon).", "rev-vdW-DF2 single point in our DFT code, with a search for lower electronic states, 2 runs (128 to 131 atoms): 90 to 276 s each on 16 vCPUs (AMD EPYC, Intel Xeon).", "RPBE single point in our DFT code, with a search for lower electronic states, 2 runs (128 to 131 atoms): 93 to 258 s each on 16 vCPUs (AMD EPYC, Intel Xeon).", "HSE06-D3(BJ) single point in our DFT code, with a search for lower electronic states, 2 runs (128 to 131 atoms): 29 to 32 s each on one H100.", "ωB97M-V single point in our DFT code, with a search for lower electronic states, 2 runs (128 to 131 atoms): 78 to 79 s each on one H100.", "r²SCAN+rVV10 force constants by finite differences in our DFT code, 2 runs (128 to 131 atoms): 779 to 1,228 s each on 16 vCPUs (AMD EPYC).", "r²SCAN+rVV10 force constants by finite differences in our DFT code, 2 runs (2 to 5 atoms): 80 to 103 s each on 8 vCPUs (AMD EPYC, Intel Xeon)."]}